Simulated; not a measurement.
{"formula": "NiPt8Ga2", "space_group": "C2/m", "property": "orbital make-up of the electronic states", "method": {"name": "r²SCAN, with Löwdin's projections of the states", "program": "our DFT code", "known_error": "In our tests on 61 crystals, our DFT code and VASP agreed within 0.05 eV on a centre and 1 point on a share nine times in ten, but another choice of orbitals often changes a share by 10 to 60% of itself, and typically moves a centre by 0.1 eV, or by 0.3 for an early metal's d and 0.7 for a metal's p."}, "notes": ["Our DFT code projects the states on free atoms' orbitals, made orthogonal by Löwdin's method, and our own script averages over energy, so counts and shares are approximate.", "A shell's centre is the mean energy of the middle 80% of its filled states, over all its element's atoms, and its marks are the means around their 10% and 90% points. Its count includes its share of the bonds, so a formally empty shell has one too.", "Energies are from the Fermi level, and states are counted down to −12 eV, or −17 for Ga 4s and Ga 4p. A shell may have gaps between its marks, so its centre is a mean and needn't be a level. Weight in a distant band can pull a mark far out, and the centre too.", "Densities of states are of both spins, and are converged to about 5%, except beside narrow peaks and in dips. Those at the Fermi level are averaged over about 0.1 eV, so beside a steep edge they take in its tail.", "The rest of the states lies in shells that aren't named, such as most elements' outer s, or in no orbital, as between the atoms. Most metals' empty p shells aren't projected on, so their neighbours' counts and shares take in part of that weight.", "These states are calculated without spin–orbit coupling, which would split Pt 5d.", "The remaining notes are on the crystal's structure and ground state.", "r²SCAN can give a metal moments that are too large, or that the real one lacks, and can choose the wrong order."], "structure": {"cell": {"a": 14.005, "b": 3.959, "c": 6.153, "beta": 107.53}, "sites": [["Ni", "2a", 0, 0, 0], ["Pt", "4i", 0.095, 0, 0.4588], ["Pt", "4i", 0.1742, 0, 0.93], ["Pt", "4i", 0.3497, 0, 0.7805], ["Pt", "4i", 0.4573, 0, 0.2634], ["Ga", "4i", 0.2822, 0, 0.342]], "relaxed_in": "r²SCAN", "starting_structure": "a calculated one from the Alexandria database"}, "values": {"filled_shells": {"Ni 3d": {"electrons_per_atom": 8.7, "centre_eV": -1.82, "lower_mark_eV": -4.0, "upper_mark_eV": -0.5}, "Pt 5d": {"electrons_per_atom": 9.0, "centre_eV": -3.44, "lower_mark_eV": -6.0, "upper_mark_eV": -0.9}, "Ga 4s": {"electrons_per_atom": 1.1, "centre_eV": -7.9, "lower_mark_eV": -10.3, "upper_mark_eV": -2.7}, "Ga 4p": {"electrons_per_atom": 2.2, "centre_eV": -4.94, "lower_mark_eV": -8.3, "upper_mark_eV": -1.5}}, "states_at_the_fermi_level_per_eV_per_atom": 0.74, "mean_states_per_eV_per_atom_in_ranges_from_the_fermi_level": {"−1.5 to 0 eV": 1.12, "−0.3 to 0 eV": 0.75, "0 to 0.3 eV": 0.67, "0 to 1.5 eV": 0.45}, "shares_at_the_fermi_level_percent": {"Pt 5d": 76, "Ni 3d": 11, "Ga 4p": 4, "Ga 4s": 1, "the rest": 8}, "states_at_the_fermi_level_per_eV_per_atom_of_its_element": {"Ni 3d": 0.86, "Pt 5d": 0.77, "Ga 4s": 0.052, "Ga 4p": 0.17}}, "ground_state": {"method": "r²SCAN", "program": "our DFT code", "energy_above_hull_meV_per_atom": 87, "magnetic_order": "ferromagnetic"}, "notes_on_the_results": {"notes": ["Within 1.5 eV of the Fermi level the density of states, per eV and atom and averaged over about 0.1 eV, is highest (1.46) at −1.00 eV. Within 1.5 eV of the Fermi level it is lowest (0.30) at the upper end of that range."]}, "run_times": {"this_property": ["Our DFT code, r²SCAN single point with density of states (11 atoms, 486 k-points, 3,179-point k-mesh for the density of states, spin-polarised): 2.5 min on 16 vCPUs (AMD EPYC)."]}}